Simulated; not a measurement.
{"formula": "La2In3Sn3", "space_group": "Pmmm", "property": "electric field gradients and quadrupole couplings", "method": {"name": "r²SCAN", "program": "dft", "known_error": "In our tests on 74 crystals, 83 quadrupole couplings of various elements lay typically 10% from the measured ones, and within 25% four times in five, though small ones can be far off."}, "notes": ["The gradients are for atoms at rest. Vzz is the tensor's principal value of largest size. A coupling is the size of eQVzz/h, for the isotope's tabulated quadrupole moment Q (Stone, IAEA, INDC(NDS)-0833, 2021). A site's number counts its element's sites in the structure's order.", "Spin–orbit coupling is left out, which can move the gradients at and beside In and Sn. In our tests it moved some heavy elements' by next to nothing, and Bi's in Bi₂Se₃ by over half."], "caution": "Some of these results are doubtful; see the notes after them.", "structure": {"cell": {"a": 4.684, "b": 4.805, "c": 9.726}, "sites": [["La", "2q", 0, 0, 0.255], ["In", "1b", 0.5, 0, 0], ["In", "1e", 0, 0.5, 0], ["In", "1g", 0, 0.5, 0.5], ["Sn", "1d", 0.5, 0, 0.5], ["Sn", "2t", 0.5, 0.5, 0.2459]], "relaxed_in": "r²SCAN", "starting_structure": "a guess, made by putting other elements into a structure that a learned potential had relaxed, and scaling its cell"}, "values": {"sites": {"La": {"Vzz_1e21_V_per_m2": -1.17, "asymmetry": 0.87, "isotope": "139La", "quadrupole_coupling_size_MHz": 5.82, "highest_NQR_line_MHz": 1.15}, "In1": {"Vzz_1e21_V_per_m2": 8.06, "asymmetry": 0.15, "Vzz_axis": "along b", "isotope": "115In", "quadrupole_coupling_size_MHz": 150, "highest_NQR_line_MHz": 25.0}, "In2": {"Vzz_1e21_V_per_m2": 8.72, "asymmetry": 0.44, "Vzz_axis": "along a", "isotope": "115In", "quadrupole_coupling_size_MHz": 163, "highest_NQR_line_MHz": 26.7}, "In3": {"Vzz_1e21_V_per_m2": 9.14, "asymmetry": 0.12, "Vzz_axis": "along a", "isotope": "115In", "quadrupole_coupling_size_MHz": 171, "highest_NQR_line_MHz": 28.4}, "Sn1": {"Vzz_1e21_V_per_m2": 19.3, "asymmetry": 0.37}, "Sn2": {"Vzz_1e21_V_per_m2": 19.5, "asymmetry": 0.16}}}, "ground_state": {"method": "r²SCAN", "program": "dft", "energy_above_hull_meV_per_atom": 0, "magnetic_order": "none"}, "notes_on_the_results": {"notes": ["By Löwdin's projections, In1's p orbital along the axis of Vzz holds 0.55 electrons, and the two across it 0.66 each on average; In2's p orbital along the axis of Vzz holds 0.55 electrons, and the two across it 0.67 each on average; In3's p orbital along the axis of Vzz holds 0.54 electrons, and the two across it 0.67 each on average. These counts move charge from anions to cations, so they compare only between sites with like neighbours, and to about 0.03 electron. In our tests an imbalance of under 0.2 electron followed the gradient poorly.", "At La, Sn1 and Sn2, a coarser mesh of k-points may change the gradient by up to a quarter, or by 0.04 × 10²¹ V/m² where it is small.", "Where the asymmetry is near 1, Vzz's sign and axis say little."]}, "run_times": {"this_property": ["r²SCAN single point with electric field gradients, 2 runs (8 atoms): 13 s (900 k-points) and 20 s (1,728 k-points) on 16 vCPUs (AMD EPYC).", "r²SCAN single point (8 atoms, 432 k-points): 39 s on 4 vCPUs (AMD EPYC).", "Together these used 11 vCPU-minutes."]}}